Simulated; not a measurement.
{"formula": "BaPdIn", "space_group": "Pbcm", "property": "electric field gradients and quadrupole couplings", "method": {"name": "r²SCAN", "program": "our DFT code", "known_error": "In our tests on 74 crystals, 83 quadrupole couplings of various elements lay typically 10% from the measured ones, and within 25% four times in five, though small ones can be far off."}, "notes": ["The gradients are for atoms at rest. Vzz is the tensor's principal value of largest size. A coupling is the size of eQVzz/h, for the isotope's tabulated quadrupole moment Q (Stone, IAEA, INDC(NDS)-0833, 2021).", "Spin–orbit coupling is left out, which can move the gradients at and beside In. In our tests it moved some heavy elements' by next to nothing, and Bi's in Bi₂Se₃ by over half.", "The gradient at Pd is what is left of large parts that cancel. In our repeats of gradients over 0.3 × 10²¹ V/m² that passed our other checks, our DFT code's and VASP's sizes differed by over a quarter at 3 of 36 sites of Pd and 12 of 55 of Pt."], "caution": "Some of these results are doubtful; see the notes after them.", "structure": {"cell": {"a": 6.284, "b": 8.246, "c": 6.458}, "sites": [["Ba", "4d", 0.1414, 0.0866, 0.25], ["Pd", "4d", 0.368, 0.4718, 0.25], ["In", "4c", 0.5995, 0.25, 0]], "relaxed_in": "r²SCAN", "starting_structure": "a calculated one, made by putting other elements into a structure from the Materials Project or the Crystallography Open Database and relaxing it with the learned potential PET-OMat"}, "values": {"sites": {"Ba": {"Vzz_1e21_V_per_m2": -9.37, "asymmetry": 0.04, "isotope": "137Ba", "quadrupole_coupling_size_MHz": 53.4, "highest_NQR_line_MHz": 26.7}, "Pd": {"Vzz_1e21_V_per_m2": 9.97, "asymmetry": 0.05, "isotope": "105Pd", "quadrupole_coupling_size_MHz": 159, "highest_NQR_line_MHz": 47.7}, "In": {"Vzz_1e21_V_per_m2": -6.75, "asymmetry": 0.78, "Vzz_axis": "at 25° to its shortest bond (to Pd)", "isotope": "115In", "quadrupole_coupling_size_MHz": 126, "highest_NQR_line_MHz": 20.0}}}, "ground_state": {"method": "r²SCAN", "program": "our DFT code", "energy_above_hull_meV_per_atom": 37, "magnetic_order": "none"}, "notes_on_the_results": {"notes": ["By Löwdin's projections, In's p orbital along the axis of Vzz holds 0.75 electrons, and the two across it 0.69 each on average. These counts move charge from anions to cations, so they compare only between sites with like neighbours, and to about 0.03 electron. In our tests an imbalance of under 0.2 electron followed the gradient poorly.", "At Ba and Pd, a coarser mesh of k-points may change the gradient by up to a quarter, or by 0.04 × 10²¹ V/m² where it is small.", "The remaining notes are on the crystal's structure and ground state.", "The crystal lies 37 meV per atom above another structure of this formula, one from Alexandria in space group C2/m."]}, "run_times": {"this_property": ["Our DFT code, r²SCAN single point with electric field gradients, 2 runs (12 atoms): 6 s (280 k-points) and 20 s (588 k-points) on 16 vCPUs.", "Our DFT code, r²SCAN single point (12 atoms, 240 k-points): 83 s on 4 vCPUs (Intel Xeon).", "Together these used 12 vCPU-minutes."]}}